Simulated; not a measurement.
{"formula": "Hf2MnSi2", "space_group": "P4/mbm", "property": "optical response and colour of a metal", "method": {"name": "r²SCAN", "program": "dft", "known_error": "In our tests on 21 metals, its reflectance near 633 nm missed the measured one by 4 percentage points in the median, but by 19 to 28 in copper, TiN and AuAl₂, and in an earlier test by 38 in VN."}, "notes": ["The spectrum is that of independent particles, without local fields or spin–orbit coupling. The free electrons' damping isn't calculated, but taken as 0.1 eV. The transitions between bands are smeared by 0.1 eV, and their lifetimes, which would smooth peaks and dips, are left out.", "A reflectance is a flat surface's at normal incidence, and the colour is that of its mirror reflection in daylight. They and ε are means over polarisations. The film is free-standing and has that mean ε, and the sunlight is AM1.5G. The sphere is far smaller than the wavelength, and a value for a range is a mean over photon energy.", "These are the figures of the magnetic order that is given, and can change much with that order. The plasma energy and colour can be far off if the moments are false.", "The lowest plasmon is taken as the first energy at which ε₁ rises through zero with an ε₂ under 2, or under 5 if that zero is sharp. The strongest peak of energy loss can lie far higher. Over 8 eV ε₁ often grazes zero, so the plasmon can be many eV wide, and another zero could have counted. Its energy hasn't been tested against measurement.", "The remaining notes are on the crystal's structure and ground state.", "r²SCAN can give a metal moments that are too large, or that the real one lacks, and can choose the wrong order."], "caution": "The crystal's structure or ground state is in some doubt; see the notes after the results.", "structure": {"cell": {"a": 6.491, "c": 3.879}, "sites": [["Hf", "4g", 0.1741, 0.6741, 0], ["Mn", "2b", 0, 0, 0.5], ["Si", "4h", 0.3706, 0.8706, 0.5]], "relaxed_in": "r²SCAN", "starting_structure": "a calculated one from the Alexandria database"}, "values": {"unscreened_plasma_energy_of_free_electrons_eV": 3.0, "least_unscreened_plasma_energy_over_polarisations_eV": 2.65, "polarisation_of_plasmon_and_onset": "across c", "lowest_plasmon_eV": 18.88, "interband_onset_eV": null, "reflectance_percent": {"450 nm": 45, "550 nm": 46, "633 nm": 51, "650 nm": 51}, "permittivity_at_633_nm": {"ε1": 3.4, "ε2": 20}, "interband_ε2": {"0.5 eV": 38, "0.75 eV": 33, "1 eV": 29, "1.25 eV": 31, "1.5 eV": 25, "2 eV": 19, "3 eV": 13, "5 eV": 9.8}, "colour_CIELAB": {"L*": 74, "a*": 3, "b*": 3, "C*": 4}, "sunlight_absorbed_by_an_opaque_piece_percent": 48, "daylight_through_a_10_nm_film_percent": 27, "width_of_hyperbolic_range_eV": 0.0, "absorption_of_a_small_sphere_in_water_um2_per_um3": {"400 to 700 nm": 14, "700 to 1350 nm": 4.7}, "mean_interband_ε2_from_800_to_2500_nm": 31}, "ground_state": {"method": "r²SCAN", "program": "dft", "energy_above_hull_meV_per_atom": 53, "magnetic_order": "ferromagnetic"}, "notes_on_the_results": {"notes": ["The free electrons' plasma energy is 3.00 eV (3.2 across c and 2.7 along c). The plasmon is given for light polarised across c, where the crystal conducts best. That polarisation's ε₁ first rises through zero at 0.51 eV, but with an ε₂ of 43 that is too damped to count as a plasmon. The lowest zero that is sharp, or has little loss, is the plasmon at 18.88 eV.", "For light polarised across c, the ε₂ of the transitions between bands is already over 1 at 0.3 eV, the lowest energy that is looked at, so no onset is given. A clear window, in which it stays under 1 just above the plasmon, is looked for only where the plasmon lies under 5 eV.", "The absorption of a small sphere of it in water has no strong, clear peak between 0.5 and 5 eV, but rises to 41 μm² per μm³ by 5 eV. The sphere's plasmon needs ε₁ near −3.5 and a small ε₂.", "From 0.39 eV to 0.50 eV, ε₁ is negative for one polarisation and positive for another, and that is the widest of several such stretches. But to count as hyperbolic it has to be larger in size than ε₂ in both, and no such range is 0.05 eV wide. Within that stretch it comes nearest at 0.43 eV, where ε is −6.8 + 48i across c and 6.1 + 46i along c.", "The remaining notes are on the crystal's structure and ground state.", "Another structure of this formula, one from OQMD in space group C2/m, lies 12 meV per atom below the crystal."]}, "run_times": {"this_property": ["r²SCAN single point with independent-particle optics (10 atoms, 512 k-points, 160 bands, k·p interpolation between the k-points, spin-polarised): 6.0 min on 4 vCPUs (Intel Xeon)."]}}